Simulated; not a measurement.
{"formula": "CsLaNb2O7", "space_group": "P4/mmm", "property": "electronic permittivity and Born charges", "method": {"name": "HSE06 perturbation theory, with the ions held, on the structure from r²SCAN", "program": "dft", "known_error": "In our tests of HSE06 on 19 crystals without moments, the electronic permittivity was typically 2% from the measured one, and at worst 35% too low."}, "notes": ["The indices and the reflectance, at normal incidence, hold well below the gap and above the vibrations, and the polarisability is by Clausius and Mossotti's relation. A single permittivity is a mean over directions, and the single index and the reflectance follow from the mean electronic permittivity. The principal indices are listed lowest first, and the birefringence is their spread.", "Tensors have x along a and y in the plane of a and b, and a Born tensor is that of the atom at its site's listed position, with a row for each direction of the field. An element's sites are numbered in the structure's order.", "The structure's stability wasn't tested in HSE06.", "The remaining notes are on the crystal's structure and ground state.", "The gap in r²SCAN is typically 20 to 30% too narrow, by our tests."], "structure": {"cell": {"a": 3.901, "c": 11.359}, "sites": [["Cs", "1a", 0, 0, 0], ["La", "1b", 0, 0, 0.5], ["Nb", "2h", 0.5, 0.5, 0.3002], ["O", "1d", 0.5, 0.5, 0.5], ["O", "2h", 0.5, 0.5, 0.1441], ["O", "4i", 0, 0.5, 0.3372]], "relaxed_in": "r²SCAN", "starting_structure": "a measured one from the Crystallography Open Database"}, "values": {"electronic_permittivity": 3.97, "refractive_index": 1.99, "principal_refractive_indices": [1.924, 2.025, 2.025], "birefringence": 0.1, "reflectance_below_the_gap": 0.11, "electronic_polarisability_Å3_per_formula_unit": 20.5, "electronic_permittivity_tensor": [[4.1, 0, 0], [0, 4.1, 0], [0, 0, 3.7]], "born_charges_e": [{"site": "Cs", "mean": 1.51, "tensor": [[1.36, 0, 0], [0, 1.36, 0], [0, 0, 1.82]]}, {"site": "La", "mean": 3.99, "tensor": [[4.4, 0, 0], [0, 4.4, 0], [0, 0, 3.16]]}, {"site": "Nb", "mean": 6.36, "tensor": [[6.91, 0, 0], [0, 6.91, 0], [0, 0, 5.25]]}, {"site": "O1", "mean": -2.74, "tensor": [[-2.65, 0, 0], [0, -2.65, 0], [0, 0, -2.91]]}, {"site": "O2", "mean": -1.99, "tensor": [[-1.19, 0, 0], [0, -1.19, 0], [0, 0, -3.58]]}, {"site": "O3", "mean": -2.88, "tensor": [[-5.36, 0, 0], [0, -1.92, 0], [0, 0, -1.36]]}]}, "ground_state": {"method": "r²SCAN", "program": "dft", "energy_above_hull_meV_per_atom": 10, "magnetic_order": "none"}, "run_times": {"this_property": ["HSE06 single point (11 atoms, 32 k-points): 43 s on 16 vCPUs (Intel Xeon).", "HSE06 DFPT permittivity and Born charges with their ground state (11 atoms, 32 k-points): 1.7 min on 16 vCPUs (Intel Xeon).", "Together these used 39 vCPU-minutes."]}}